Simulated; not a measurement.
{"formula": "MgSnO3", "space_group": "R-3", "property": "electronic permittivity and Born charges", "method": {"name": "HSE06 perturbation theory, with the ions held, on the structure from r²SCAN", "program": "dft", "known_error": "In our tests of HSE06 on 19 crystals without moments, the electronic permittivity was typically 2% from the measured one, and at worst 35% too low."}, "notes": ["The indices and the reflectance, at normal incidence, hold well below the gap and above the vibrations, and the polarisability is by Clausius and Mossotti's relation. A single permittivity is a mean over directions, and the single index and the reflectance follow from the mean electronic permittivity. The principal indices are listed lowest first, and the birefringence is their spread.", "Tensors have x along a and y in the plane of a and b, and a Born tensor is that of the atom at its site's listed position, with a row for each direction of the field.", "The structure's stability wasn't tested in HSE06.", "The values leave out spin–orbit coupling.", "The remaining notes are on the crystal's structure and ground state.", "The gap in r²SCAN is typically 20 to 30% too narrow, by our tests."], "values": {"electronic_permittivity": 3.45, "refractive_index": 1.86, "principal_refractive_indices": [1.801, 1.887, 1.887], "birefringence": 0.085, "reflectance_below_the_gap": 0.09, "electronic_polarisability_Å3_per_formula_unit": 6.06, "electronic_permittivity_tensor": [[3.56, 0, 0], [0, 3.56, 0], [0, 0, 3.25]], "born_charges_e": [{"site": "Mg", "mean": 2.24, "tensor": [[2.13, 0.06, 0], [-0.06, 2.13, 0], [0, 0, 2.46]]}, {"site": "Sn", "mean": 3.83, "tensor": [[4.14, 0.02, 0], [-0.02, 4.14, 0], [0, 0, 3.22]]}, {"site": "O", "mean": -2.02, "tensor": [[-1.81, 0, -0.23], [0.06, -2.37, -0.03], [-0.34, -0.12, -1.89]]}]}, "structure": {"cell": {"a": 5.265, "c": 14.102}, "sites": [["Mg", "6c", 0, 0, 0.1435], ["Sn", "6c", 0, 0, 0.3523], ["O", "18f", 0.0056, 0.3031, 0.2512]], "relaxed_in": "r²SCAN", "starting_structure": "a calculated one from the Materials Project"}, "ground_state": {"method": "r²SCAN", "program": "dft", "energy_above_hull_meV_per_atom": 9, "magnetic_order": "none"}, "notes_on_the_results": {"notes": ["The field's first k-mesh was too coarse, so HSE06's response is from a finer one."]}, "run_times": {"this_property": ["HSE06 single point (10 atoms, 25 k-points): 7 s on 16 vCPUs (AMD EPYC).", "HSE06 DFPT permittivity and Born charges with their ground state, 2 runs (10 atoms): 2.3 min (25 k-points) and 4.7 min (98 k-points) on 16 vCPUs (AMD EPYC).", "Together these used 1.9 vCPU-hours."]}}